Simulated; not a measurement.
{"formula": "Na2SO4", "space_group": "Cmcm", "property": "electric field gradients and quadrupole couplings", "method": {"name": "r²SCAN", "program": "dft", "known_error": "In our tests on 74 crystals, 83 quadrupole couplings of various elements lay typically 10% from the measured ones, and within 25% four times in five, though small ones can be far off."}, "notes": ["The gradients are for atoms at rest. Vzz is the tensor's principal value of largest size. A coupling is the size of eQVzz/h, for the isotope's tabulated quadrupole moment Q (Stone, IAEA, INDC(NDS)-0833, 2021). A site's number counts its element's sites in the structure's order.", "The remaining notes are on the crystal's structure and ground state.", "The gap in r²SCAN is typically 20 to 30% too narrow, by our tests."], "values": {"sites": {"Na1": {"Vzz_1e21_V_per_m2": -0.43, "asymmetry": 0.17, "Vzz_axis": "towards a neighbouring O", "isotope": "23Na", "quadrupole_coupling_size_MHz": 1.09, "highest_NQR_line_MHz": 0.546}, "Na2": {"Vzz_1e21_V_per_m2": -1.4, "asymmetry": 0.64, "Vzz_axis": "along c", "isotope": "23Na", "quadrupole_coupling_size_MHz": 3.53, "highest_NQR_line_MHz": 1.88}, "S": {"Vzz_1e21_V_per_m2": -0.54, "asymmetry": 0.47, "isotope": "33S", "quadrupole_coupling_size_MHz": 0.91, "highest_NQR_line_MHz": 0.472}, "O1": {"Vzz_1e21_V_per_m2": 13.4, "asymmetry": 0.03, "isotope": "17O", "quadrupole_coupling_size_MHz": 8.27, "highest_NQR_line_MHz": 2.48}, "O2": {"Vzz_1e21_V_per_m2": 13.5, "asymmetry": 0.09, "isotope": "17O", "quadrupole_coupling_size_MHz": 8.35, "highest_NQR_line_MHz": 2.5}}}, "structure": {"cell": {"a": 5.599, "b": 8.876, "c": 6.934}, "sites": [["Na", "4a", 0, 0, 0], ["Na", "4c", 0, 0.3112, 0.25], ["S", "4c", 0, 0.65, 0.25], ["O", "8f", 0, 0.2541, 0.5767], ["O", "8g", 0.216, 0.5517, 0.25]], "relaxed_in": "r²SCAN", "starting_structure": "a measured one from the Crystallography Open Database"}, "ground_state": {"method": "r²SCAN", "program": "dft", "energy_above_hull_meV_per_atom": 0, "magnetic_order": "none"}, "run_times": {"this_property": ["r²SCAN single point with electric field gradients (14 atoms, 240 k-points): 10 s on 4 vCPUs (AMD EPYC)."]}}